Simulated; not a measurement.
{"material": "amorphous Sn₄₈Ge₂₀In₁₆Zn₁₆ oxide", "nominal_atomic_percent": {"Ge": 7.25, "In": 5.8, "O": 63.77, "Sn": 17.39, "Zn": 5.8}, "how_its_cells_were_made": "The learned potential PET-MAD-S 1.6 cooled 6 melts of about 101 atoms (starting temperature 3200 to 3800 K) at 71 to 84 K/ps, with its pressure corrected to DFT's, to 45% of their starting temperature, and then to 300 K in a few ps. VASP, in r²SCAN+rVV10 without spin, then relaxed each glass's atoms and volume at 0 K. Springs kept the hot anions from pairing. So fast a quench leaves more disorder than a real glass has, and the composition may really crystallise or unmix.", "cell": "Number 5 of 6. One cell's values scatter about the glass's.", "atoms_in_the_cell": {"Ge": 7, "In": 6, "O": 63, "Sn": 17, "Zn": 6}, "structure": {"method": "A learned potential's quench, last relaxed in r²SCAN+rVV10 by our DFT code.", "cubic_cell_side_angstrom": 10.605, "positions_angstrom": {"Ge": [[2.19, 7.08, 10.4], [0.03, 4.1, 5.84], [8.07, 7.49, 2.42], [5.34, 4.85, 7.0], [0.56, 9.8, 1.0], [1.04, 8.96, 8.44], [4.17, 1.51, 1.47]], "In": [[8.17, 10.0, 5.05], [10.59, 8.09, 5.24], [5.36, 10.55, 6.39], [8.65, 9.99, 8.64], [6.4, 4.66, 1.84], [7.98, 5.58, 5.12]], "O": [[5.43, 3.78, 8.55], [4.27, 10.56, 0.65], [6.16, 6.33, 6.09], [4.4, 1.57, 5.46], [4.78, 3.92, 3.34], [3.0, 2.72, 0.57], [1.48, 8.58, 6.67], [9.47, 9.63, 0.68], [2.3, 5.23, 10.0], [1.81, 7.26, 8.67], [7.33, 3.86, 0.12], [0.5, 2.88, 10.14], [8.22, 2.58, 8.67], [6.98, 6.34, 3.46], [4.53, 8.84, 7.42], [7.22, 9.27, 7.19], [1.15, 8.66, 10.42], [9.54, 2.63, 5.1], [6.04, 8.59, 9.66], [6.99, 1.27, 5.5], [8.91, 4.51, 6.7], [2.74, 3.01, 8.5], [3.74, 7.94, 10.35], [5.52, 1.15, 2.69], [8.88, 0.61, 6.89], [2.55, 10.18, 8.73], [10.01, 5.12, 9.46], [3.93, 4.31, 6.11], [10.49, 10.15, 4.97], [3.71, 6.61, 4.39], [1.23, 0.74, 0.62], [6.04, 9.28, 4.76], [7.18, 6.54, 1.04], [9.89, 8.22, 8.5], [8.79, 8.34, 3.83], [1.9, 1.03, 5.9], [8.86, 1.87, 1.14], [4.8, 5.44, 0.65], [1.21, 9.41, 2.58], [0.15, 10.58, 8.57], [1.9, 6.81, 1.53], [7.39, 3.46, 3.36], [4.56, 6.2, 7.99], [0.37, 1.65, 3.09], [3.23, 9.58, 4.14], [7.0, 8.93, 1.83], [6.53, 3.75, 6.04], [1.19, 6.94, 4.02], [10.13, 3.92, 1.79], [1.93, 4.4, 2.61], [5.27, 0.83, 8.43], [7.48, 6.34, 8.54], [5.28, 2.58, 0.44], [9.01, 7.13, 6.16], [0.21, 2.91, 7.29], [8.24, 0.58, 3.27], [9.95, 5.05, 4.35], [2.86, 1.53, 2.75], [1.66, 3.73, 5.18], [0.64, 5.49, 7.05], [4.61, 8.07, 2.38], [9.58, 6.79, 1.81], [7.34, 0.37, 10.09]], "Sn": [[2.7, 7.93, 3.09], [1.08, 4.22, 8.62], [7.94, 0.05, 1.38], [4.37, 9.81, 9.38], [1.67, 0.32, 4.08], [6.46, 2.16, 9.51], [8.23, 2.52, 6.65], [5.79, 2.47, 4.35], [6.2, 7.62, 7.79], [5.49, 7.46, 0.66], [1.32, 2.6, 1.62], [0.33, 5.68, 2.65], [9.37, 6.33, 7.96], [3.15, 4.69, 4.25], [9.11, 2.42, 3.13], [3.98, 4.08, 9.99], [9.21, 3.5, 10.47]], "Zn": [[0.21, 0.79, 6.68], [5.08, 9.89, 3.17], [3.08, 7.43, 7.15], [1.58, 1.22, 9.33], [5.54, 7.38, 4.42], [2.96, 2.52, 6.5]]}}, "density": {"method": "The volume that VASP's r²SCAN+rVV10 gave after the learned potential's quench.", "known_error": "It was 4% from the measured density (root mean square) in 45 oxide glasses and dense films.", "g_per_cm3": 6.43}, "thermal_conductivity": {"method": "Calculated by the harmonic theory of Allen and Feldman, in r²SCAN+rVV10 without spin, by our plane-wave PAW DFT code. That relaxed the cell's atoms again at its volume, to 0.003 eV/Å, and found its force constants by perturbation theory, at 500 eV and Γ. They were interpolated to 4×4×4 wavevectors, with the long-ranged forces of the Born charges. A mode's diffusivity sums its couplings to the others by the heat flux, and we gave that sum's delta function a Gaussian's standard deviation of 1.1 meV, which is four spacings of the lower half of the modes. The modes have Bose–Einstein statistics, and the structure is frozen at every temperature. Anharmonicity, the long free paths of sound waves, any electrons' heat and a film's interfaces are left out.", "known_error": "It usually reads low, and it failed its check on films. For about 55 bulk oxide glasses at room temperature, it gave a median 0.8 of the measured value, and 0.65 to 1.1 for eight in ten. About a quarter of those were measured as diffusivities, which we multiplied by our own heat capacities. For 19 oxide and nitride films the median was 0.8 too, but that range was 0.5 to 1.6, and it predicted the changes between one laboratory's films no better than assuming none. In–Zn and In–Ga–Zn oxides read 0.45 to 0.75, and no oxide of Hf or Zr could be checked. Other temperatures are nearly unchecked, and the cold values can be much lower still, as Si₃N₄'s was at 100 K.", "at_300_k_w_per_m_k": 0.828, "along_x_y_and_z_at_300_k_w_per_m_k": [0.885, 0.808, 0.791], "by_temperature_w_per_m_k": {"100 K": 0.428, "150 K": 0.581, "200 K": 0.692, "250 K": 0.772, "300 K": 0.828, "400 K": 0.898, "500 K": 0.936, "600 K": 0.959}}, "dielectric_response": {"method": "Perturbation theory in r²SCAN+rVV10 by our DFT code, on a shifted 2×2×2 mesh, with the ions' part from the harmonic modes at Γ. One soft mode can dominate that part in a cell.", "known_error": "These weren't themselves checked against measurements. In 356 oxide cells both constants were a median 2% above those of a method in VASP, whose static constant erred by about 25% against measured oxides. That one was 1.6 to 1.8 times too high for five of nine films with much La or Zr, and only 0.4 to 0.6 of the four highest measured constants, those of Nb₂O₅, SrTa₂O₆, LaLuO₃ and a bismuth borate.", "electronic_dielectric_constant": 4.27, "static_dielectric_constant": 14.1, "mean_born_charges_e": {"Ge": 3.81, "In": 3.41, "O": -2.08, "Sn": 4.12, "Zn": 2.28}}, "run_times": ["r²SCAN+rVV10 relaxation, perturbation theory with a field and Allen–Feldman sums in our DFT code (99 atoms): 532 s on 16 vCPUs (AMD EPYC)."]}